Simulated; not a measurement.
{"formula": "C12H10N2S2Sn", "space_group": "P-1", "property": "effective masses", "method": {"name": "r²SCAN+rVV10 without spin–orbit coupling or phonons, as the bare bands' conductivity masses, averaged over each edge's carriers at 300 K", "program": "The DFT code and BoltzTraP2 26.3.1"}, "notes": ["A carrier's mass is the harmonic mean over directions.", "The distance to the next band is the least at one k-point, among the states within 0.1 eV of the edge.", "Values are capped at 50 mₑ. A heavier mass is only rough, and the interpolation's noise can make it far too light.", "Coordinates of k are in the reciprocal axes of the conventional cell.", "The remaining notes are on the crystal's structure and ground state.", "In a crystal of molecules, the gap in r²SCAN+rVV10 was typically 35 to 45% narrower than by G₀W₀ in our tests."], "structure": {"cell": {"a": 8.843, "b": 9.154, "c": 9.422, "alpha": 63.1, "beta": 66.73, "gamma": 70.46}, "sites": [["N", "2i", 0.147, 0.4473, 0.027], ["N", "2i", 0.3184, 0.417, 0.2151], ["H", "2i", 0.0119, 0.7893, 0.5286], ["H", "2i", 0.0529, 0.1977, 0.6954], ["H", "2i", 0.1597, 1.02, 0.3277], ["H", "2i", 0.1588, 0.9009, 0.7354], ["H", "2i", 0.2844, 0.1333, 0.05], ["H", "2i", 0.3237, 0.7198, 0.9336], ["H", "2i", 0.3796, 0.8371, 0.0965], ["H", "2i", 0.4073, 0.2473, 0.4976], ["H", "2i", 0.4468, 0.5224, 0.7037], ["H", "2i", 0.4521, 1.0036, 0.3143], ["Sn", "2i", 0.0757, 0.4513, 0.8179], ["C", "2i", 0.1276, 0.1205, 0.7809], ["C", "2i", 0.1392, 0.7805, 0.5238], ["C", "2i", 0.1633, 0.1888, 0.8673], ["C", "2i", 0.1858, 0.9525, 0.8043], ["C", "2i", 0.2173, 0.6398, 0.6318], ["C", "2i", 0.2231, 0.9111, 0.4096], ["C", "2i", 0.2556, 0.0852, 0.9797], ["C", "2i", 0.2777, 0.8505, 0.9167], ["C", "2i", 0.3112, 0.9163, 1.0058], ["C", "2i", 0.3816, 0.6303, 0.6222], ["C", "2i", 0.3864, 0.9017, 0.4018], ["C", "2i", 0.4658, 0.7606, 0.5076], ["S", "2i", 0.1434, 0.4957, 0.3321], ["S", "2i", 0.3201, 0.3933, 0.0599]], "relaxed_in": "r²SCAN+rVV10", "starting_structure": "a measured one from the Crystallography Open Database"}, "values": {"electron_mass_mₑ": 5.3, "electron_masses_by_direction_mₑ": {"at 3° from a": 2.3, "at 22° from c": 10, "at 4° from the normal to the ac plane": 32}, "electron_density_of_states_mass_mₑ": 5.3, "effective_density_of_conduction_states_at_300_K_per_cm3": 3.1e+20, "conduction_bottom_at": "zone-boundary point k = (0, 0.5, 0)", "distance_to_the_next_conduction_band_eV": 0.2, "hole_mass_mₑ": 7.5, "hole_masses_by_direction_mₑ": {"at 4° from [10−1]": 3.4, "at 25° from the normal to the ac plane": 10, "at 8° from [111]": "over 50"}, "hole_density_of_states_mass_mₑ": 7.1, "effective_density_of_valence_states_at_300_K_per_cm3": 4.8e+20, "valence_top_at": "zone-boundary point k = (0, 0, 0.5)", "distance_to_the_next_valence_band_eV": 0.08}, "ground_state": {"method": "r²SCAN+rVV10", "program": "dft", "energy_above_hull_meV_per_atom": 313, "magnetic_order": "none"}, "notes_on_the_results": {"notes": ["Holes, whose edge lies at the zone-boundary point k = (0, 0, 0.5): 3.44 mₑ at 4° from [10−1], 9.98 at 25° from the normal to the ac plane and 97 at 8° from [111], with a harmonic mean of 7.48. Their density-of-states mass, with all bands and valleys, is 7.11 mₑ. At the edge's own wavevector, the next band lies 0.30 eV lower. Among the states within 0.1 eV of the edge, that vertical distance falls to about 0.08 eV."], "on_the_method": {"known_error": "We have no test on crystals of molecules or on bands as narrow as its electrons' and holes', whose masses depend strongly on the functional, and whose real carriers often hop as small polarons."}}, "run_times": {"this_property": ["r²SCAN+rVV10 single point with band energies, 4 runs (54 atoms, 3×3×3 k-mesh): from 35 s (bands at 51 k-points) to 70 s (bands at 320 k-points) on 16 vCPUs (Intel Xeon), summing to 3.7 min.", "BoltzTraP2, band interpolation and Boltzmann transport (54 atoms, 5 bands, 311 irreducible k-points): 3 s on 4 vCPUs (AMD EPYC).", "Together these used 59 vCPU-minutes."]}}